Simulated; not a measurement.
{"formula": "C12H8Cl6O2", "space_group": "P-1", "property": "spin–orbit splittings at the band edges", "method": {"name": "r²SCAN with spin–orbit coupling", "program": "dft", "known_error": "In our tests on 11 semiconductors with no atom heavier than tellurium, r²SCAN's split-off energies were typically 5% under the measured ones (in Carrier and Wei, arXiv:cond-mat/0403409), while its gaps are usually too narrow, and its spin splittings have had only one test against measurement (Sakano et al., arXiv:1205.3005)."}, "notes": ["The bands, and so the gap, were made self-consistent with spin–orbit coupling, with no atom moved.", "The crystal has an inversion, which with time reversal keeps every level twofold, so no band's spins are split.", "Coordinates of k are in the reciprocal axes of the conventional cell.", "The remaining notes are on the crystal's structure and ground state.", "In a crystal of molecules, the gap in r²SCAN+rVV10 was typically 35 to 45% narrower than by G₀W₀ in our tests."], "values": {"r²SCAN_gap_without_the_coupling_eV": 3.5, "r²SCAN_gap_with_the_coupling_eV": 3.5, "valence_top_at": "near k = (0.42, 0, 0.5)", "conduction_bottom_at": "zone-boundary point k = (0.5, 0.5, 0.5)", "valence_spin_splitting_meV": 0, "valence_spin_splitting_coefficient_α_eV_Å": 0, "conduction_spin_splitting_meV": 0, "conduction_spin_splitting_coefficient_α_eV_Å": 0}, "structure": {"cell": {"a": 7.881, "b": 8.202, "c": 11.362, "alpha": 89.74, "beta": 85.89, "gamma": 76.08}, "sites": [["C", "2i", 0.0265, 0.3206, 0.3027], ["C", "2i", 0.0892, 0.1418, 0.2561], ["C", "2i", 0.1337, 0.4091, 0.2519], ["C", "2i", 0.1543, 0.1763, 0.1279], ["C", "2i", 0.2666, 0.0635, 0.3114], ["C", "2i", 0.268, 0.0971, 0.4402], ["C", "2i", 0.2709, 0.2888, 0.1723], ["C", "2i", 0.3339, 0.274, 0.7808], ["C", "2i", 0.3757, 0.1957, 0.4612], ["C", "2i", 0.3936, 0.1648, 0.2513], ["C", "2i", 0.4146, 0.2506, 0.5772], ["C", "2i", 0.4682, 0.2449, 0.3515], ["H", "2i", 0.1917, 0.0454, 0.5071], ["H", "2i", 0.2428, 0.2297, 0.8418], ["H", "2i", 0.3039, 0.9293, 0.2897], ["H", "2i", 0.3005, 0.4109, 0.7788], ["H", "2i", 0.3904, 0.8051, 0.6473], ["H", "2i", 0.4482, 0.3814, 0.3454], ["H", "2i", 0.4678, 0.23, 0.8064], ["H", "2i", 0.4966, 0.0845, 0.1941], ["O", "2i", 0.3149, 0.2067, 0.667], ["O", "2i", 0.4744, 0.6723, 0.4097], ["Cl", "2i", 0.0141, 0.7162, 0.959], ["Cl", "2i", 0.0646, 0.9814, 0.7309], ["Cl", "2i", 0.1357, 0.6212, 0.5895], ["Cl", "2i", 0.1309, 0.6129, 0.2739], ["Cl", "2i", 0.2736, 0.9927, 0.0502], ["Cl", "2i", 0.3823, 0.3831, 0.0624]], "relaxed_in": "r²SCAN+rVV10", "starting_structure": "a measured one from the Crystallography Open Database"}, "ground_state": {"method": "r²SCAN+rVV10", "program": "dft", "energy_above_hull_meV_per_atom": 270, "magnetic_order": "none"}, "notes_on_the_results": {"notes": ["Without the coupling, neither edge is a threefold level that lies clear of the other bands, so no split-off energy is given."]}, "run_times": {"this_property": ["r²SCAN single point, 2 runs (56 atoms): 6 s (12 k-points) and 43 s (60 k-points) on 16 vCPUs (Intel Xeon).", "r²SCAN single point with band energies, 3 runs (56 atoms, 12 k-points): from 8 s (bands at 15 k-points) to 28 s (bands at 38 k-points) on 16 vCPUs, summing to 52 s.", "r²SCAN+SOC single point with band energies (56 atoms, 12 k-points, with a search for the band edges over many further k-points): 42 s on 16 vCPUs (Intel Xeon).", "Together these used 38 vCPU-minutes."]}}